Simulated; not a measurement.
{"property": "capture of carriers at a defect's level", "host": "α-Al₂O₃", "formula": "Al2O3", "space_group": "R-3c", "defect": "an interstitial Ir", "symbol": "Ir_i", "level": "(-1/-2)", "series": ["Capture at the levels of Ir_i in α-Al₂O₃", "Capture at the (-1/-2) level of Ir_i in α-Al₂O₃, alone and with a neighbouring defect", "Capture at the (-1/-2) level of interstitials in α-Al₂O₃", "Capture at the (-1/-2) level of interstitial Ir, in several hosts"], "method": "Every value is calculated by DFT, and not measured, in our plane-wave PAW DFT code. Each is under its method's name: the screened hybrid HSE06; DD-r²SCAN, which is r²SCAN with a share of 1/ε∞ = 0.322 of unscreened exact exchange; the middle-range hybrid HISS; or plain r²SCAN, whose gap is too narrow. The cell has 190 sites, on r²SCAN's lattice, with one mean-value k-point and smooth cutoffs centred on 510 eV (HSE06 and HISS) and 570 eV (DD-r²SCAN and r²SCAN). Each charge's start came from a search of many sites, shapes and spins in r²SCAN and HSE06. HSE06 relaxed those starts. To find two states that a downhill path joins, one charge's structure is then given the other charge and relaxed. Each method relaxed both states at those spins, and followed each along the line through the minima, with closed shells kept unpolarised. Lower electronic states were searched for at both minima's structures, and not at the other points. The points take a looser SCF tolerance than the default, which moved a test's energy by under 0.2 meV. Where the carrier leaves its orbital on the defect, the difference of the two curves is extended as a straight line. Levels have Kumagai and Oba's correction (Phys. Rev. B 89, 195205), and count from that method's own band edges. The ions beyond the cell are added, as a second vibration that a point charge displaces, to the relaxation energies, Huang–Rhys factors, light, barriers and cross-sections. Cross-sections follow Alkauskas, Yan and Van de Walle (Phys. Rev. B 90, 075202), on each method's anharmonic curves. All take HSE06's electron–phonon coupling with the bands within 26 meV of the edge, uncorrected for the cell's charge, and a point charge's Sommerfeld factor at HSE06's harmonic mean mass. That analysis is by our own code. There is no spin–orbit coupling, dispersion term, vibrational entropy or narrowing of the gap by vibrations.", "lab_check": {"result": "This kind missed most of the marks that were set before it was compared with measurements. Only its levels passed. The figures are HSE06's, mostly for Si, Ge and GaN, and no gate oxide or silicon nitride was checked.", "levels": "Passed in HSE06 and DD-r²SCAN, and missed in the other two. 55 of 57 were found, and missed by 0.13 eV on average (10% of the gap), and by up to 0.67. DD-r²SCAN's missed by 0.13, HISS's by 0.18 and r²SCAN's by 0.28. Differences within a host missed by 0.14 eV, which is 90% of their mean size, though those over 0.2 eV had the right sign in 93% of pairs. The only three in oxides (Ga₂O₃ and ZnO) were all about 0.4 eV too shallow (34 to 71% of their depth). HSE06's gaps of GaN and AlN are 8% too narrow, and the other hybrids' 5 to 16% too wide. Oxides' gaps may be further off.", "relaxation_energies": "Missed. 20 were too large by 0.17 eV on average (53% of the measured mean), as an offset and not a factor, and the other hybrids' were larger still. In GaN about 0.07 eV of that comes from how the measured ones are defined. Changes within a host were good to 28%, and those over 0.1 eV had the right sign in 96% of pairs. Ten phonon energies were 37% too low, largely as they leave out the ions beyond the cell.", "light": "Missed. All 16 energies were too low, by 0.45 eV on average (17%; DD-r²SCAN's missed by 12% and HISS's by 11%) and by up to 1.3 in ZnO, though changes over 0.2 eV within a host all had the right sign. Ten widths in GaN were within 11% on average, but their order was unreliable.", "cross_sections": "Missed badly. 30 of 44 got a value. The 16 that release under three times their relaxation energy were off by a median factor of 10, and by up to 10⁵. The other 14 were off by a median factor of about 6,000, and by up to 10¹⁰ or more, nearly all too low, as were all 7 at attractive centres.", "barriers": "Missed. The cross-sections' own had a value for only 11, which missed by 0.02 eV on average, or as much as their size. Of the 16 classical barriers on the curves, 8 were under 0.1 eV, and the rest were 0.12 to 2.3 eV. So a high barrier or a small cross-section here doesn't show that the real capture is slow."}, "known_error": "A random sample, of 69 levels of 25 defects, was repeated in HSE06 in a cell about twice as large, at one k-point. In gaps over 2 eV the levels moved by 0.3% of the gap on average, the relaxation energies by 1.5% of their mean and the barriers by 5% of theirs. In narrower gaps those were 1.3%, 7% and 27%, the last mostly in a few cases. Cross-sections typically moved under twofold, but at worst by over 10⁵ (in Ge). By the later, fuller set of those repeats, about one in nine distances between the minima, and one in seven Huang–Rhys factors, moved by 10% or more. Searching 26 crossings in all coordinates changed their barriers by about 20% of their mean, and lowered 5 by over 0.1 eV. In a small cell, VASP's HSE06 repeated 172 sums of the two relaxation energies to 0.3% of their mean in the wider gaps, and to 0.5% in the narrower. In one more it ended in another electronic state, and was 55% higher. A barrier that rests on an extended curve is rough. Searching 47 defects again, with three times the random moves, found a state that was over 0.1 eV lower at 5 of their 154 stable charges (3%), all in oxides.", "definitions": "Q is the mass-weighted distance along the straight line from the higher charge's minimum (x = 0) to the lower's (x = 1). A charge's relaxation energy is its energy at the other's structure above its own minimum. Its phonon energy is from the cell's curvature along Q about that minimum, and its Huang–Rhys factor counts the phonons in its relaxation. A barrier on the curves is the least classical energy at which the two states meet, with the carrier at its band's edge. Tunnelling or a crossing off the line can make a real activation energy far lower, and a repulsive centre's field adds to it. Marcus's is (released − λ)²/4λ, for the mean relaxation energy λ, where the two are within twofold. A capture is inverted if it releases more than the final charge's relaxation energy. Light's energies are vertical ones, between the level and that band's edge. They're given where they lie in the gap and both charges keep the carrier on the defect, and don't show that it glows. A width is at half height, for a Gaussian. It takes one vibration along the line for all those in the cell, and so is narrower than they would give wherever soft and stiff ones both take part. A cross-section is for direct capture by many phonons alone, into one final structure, and is the coefficient over √(3kT/m), with the density-of-states mass. It leaves out capture through excited or hydrogen-like states, other vibrations, Auger capture and light, so a real one can be far larger. The carrier is taken to be in its band, though many oxides trap holes by themselves. A host's atom between the sites, with an empty site beside it, has sometimes just swung aside by about 1 Å, with its bonds whole. A small v is a vacancy.", "notes_with_values_in_HSE06_unless_they_name_another_method": ["Some of these results are doubtful; see the notes after them."], "band_gap_eV": {"HSE06": 8.11, "DD-r²SCAN": 10.15, "HISS": 9.45, "r²SCAN": 7.15}, "level_above_valence_band_eV": {"HSE06": 7.12, "DD-r²SCAN": 8.12, "HISS": 7.8, "r²SCAN": 6.25}, "distance_between_the_minima_u½Å": {"HSE06": 9.03, "DD-r²SCAN": 9.18, "HISS": 9.17, "r²SCAN": 8.78}, "longest_move_of_an_atom_Å": {"HSE06": 1.22, "DD-r²SCAN": 1.23, "HISS": 1.23, "r²SCAN": 1.22}, "part_of_each_relaxation_energy_from_ions_beyond_the_cell_eV": 0.39, "states": [{"charge": -1, "net_spin_μB": 0, "structure_in_HSE06": "One O lies between the sites, with 3 Al at 1.83 to 2.00 Å, 1 Ir at 1.98 Å and 2 O at 2.18 to 2.32 Å. One Ir lies 0.92 Å from a 4-fold site of O, with 3 O at 1.98 to 2.40 Å and 3 Al at 2.20 to 2.29 Å. Those two atoms are 1.98 Å apart.", "relaxation_energy_eV": {"HSE06": 2.73, "DD-r²SCAN": 2.89, "HISS": 2.9, "r²SCAN": 2.65}, "phonon_energy_meV": {"HSE06": 29, "DD-r²SCAN": 28, "HISS": 28, "r²SCAN": 29}, "Huang_Rhys_factor": {"HSE06": 84.0, "DD-r²SCAN": 93.0, "HISS": 92.0, "r²SCAN": 81.0}}, {"charge": -2, "net_spin_μB": 1, "structure_in_HSE06": "One O lies between the sites, with 3 Al at 1.81 to 1.92 Å, 3 O at 2.16 to 2.28 Å and 1 Ir at 2.31 Å. One Ir lies 0.77 Å from a 4-fold site of O, with 5 Al at 2.21 to 2.82 Å and 6 O at 2.28 to 2.83 Å. Those two atoms are 2.31 Å apart. Of the host's other atoms, these have drawn apart: Al–O from 1.97 to 2.68 Å.", "relaxation_is_a_rough_one_from_an_extended_curve_in": "HSE06, DD-r²SCAN, HISS and r²SCAN", "relaxation_energy_eV": {"HSE06": 2.55, "DD-r²SCAN": 2.74, "HISS": 2.92, "r²SCAN": 2.36}, "phonon_energy_meV": {"HSE06": 29, "DD-r²SCAN": 30, "HISS": 30, "r²SCAN": 29}, "Huang_Rhys_factor": {"HSE06": 78.0, "DD-r²SCAN": 81.0, "HISS": 88.0, "r²SCAN": 71.0}}], "electron_capture": {"reaction": "Ir_i(-1) + e⁻ → Ir_i(-2)", "centre": "repulsive", "energy_released_eV": {"HSE06": 0.99, "DD-r²SCAN": 2.03, "HISS": 1.65, "r²SCAN": 0.9}, "Marcus's_barrier_eV": {"HSE06": 0.26, "DD-r²SCAN": 0.05, "HISS": 0.14, "r²SCAN": 0.26}, "absorbed_light_that_frees_the_carrier_eV": {"HSE06": 3.72, "DD-r²SCAN": 4.92, "HISS": 4.55, "r²SCAN": 3.55}, "direct_multiphonon_cross_section_at_300_K_cm²": {"HSE06": 6.1e-24, "DD-r²SCAN": 2.5e-17, "HISS": 1.4e-20, "r²SCAN": 7.9e-24}, "its_range_among_the_hybrids_in_decades": 6.6, "in_HSE06": {"coupling_eV_per_u½Å": 0.057, "coupling_taken_at": "Ir_i(-2)", "Sommerfeld_factor_at_300_K": 0.011, "coefficient_at_300_K_cm³_per_s": 1.1e-16, "cross_section_cm²": {"150 K": "under 1e-24", "450 K": 4.8e-21}}}, "hole_capture": {"reaction": "Ir_i(-2) + h⁺ → Ir_i(-1)", "centre": "attractive", "energy_released_eV": {"HSE06": 7.12, "DD-r²SCAN": 8.12, "HISS": 7.8, "r²SCAN": 6.25}, "barrier_on_the_curves_eV": {"HSE06": "over 2.5", "DD-r²SCAN": "over 2.5", "HISS": "over 2.5", "r²SCAN": "over 2.5"}, "Marcus's_barrier_eV": {"HSE06": 1.9, "DD-r²SCAN": "over 2.5", "HISS": 2.05, "r²SCAN": 1.4}, "emitted_light_eV": {"HSE06": 4.39, "DD-r²SCAN": 5.23, "HISS": 4.9, "r²SCAN": 3.6}, "its_width_at_0_K_eV": {"HSE06": 0.59, "DD-r²SCAN": 0.6, "HISS": 0.6, "r²SCAN": 0.59}, "doubts_on_the_cross_section": "An attractive centre often captures much faster through its hydrogen-like states.", "direct_multiphonon_cross_section_at_300_K_cm²": {"HSE06": "under 1e-24", "DD-r²SCAN": "under 1e-24", "HISS": "under 1e-24", "r²SCAN": "under 1e-24"}, "in_HSE06": {"coupling_eV_per_u½Å": 0.035, "coupling_taken_at": "Ir_i(-2)", "Sommerfeld_factor_at_300_K": 31.0}}, "agreement_between_methods": {"the_level_lies": {"in the gap's upper half": "HSE06, DD-r²SCAN, HISS and r²SCAN"}, "the_lower_barrier_on_the_curves_is": {"the electron's": "HSE06, DD-r²SCAN, HISS and r²SCAN"}, "the_electron's_capture_is": {"not inverted": "HSE06, DD-r²SCAN, HISS and r²SCAN"}, "the_hole's_capture_is": {"inverted": "HSE06, DD-r²SCAN, HISS and r²SCAN"}, "range_of_λ_among_the_hybrids_as_percent_of_its_mean": 10}, "atoms_in_HSE06": {"orbital_that_takes_the_carrier": "By Löwdin's projections at x = 0.5 and one k-point, which can make like atoms differ, it has 47% on Ir1 (mostly d), 17% on O1 (mostly p) and 10% on O2 (mostly p), and 2% on the half of the atoms that is furthest from the defect.", "bonds_and_near_distances_that_change_most_Å_from_-1_to_-2": ["Al3–O1 1.996 → 3.187", "Al6–O1 3.085 → 1.918", "O6–Al6 2.000 → 2.523", "O2–Ir1 2.085 → 2.514", "O1–Ir1 1.978 → 2.309", "O7–Al5 1.945 → 2.261"], "columns": "atom | place at x = 0, in Å from the defect's middle | move to x = 1, in Å | moments at x = 0 and 1, in μB | Bader charges likewise", "nearest_atoms": ["O1 | -0.07 0.62 0.77 | -1.16 0.33 0.21 | 0.00 0.15 | -1.50 -1.58", "Ir1 | 0.07 -0.62 -0.77 | -0.23 0.19 0.23 | 0.00 0.64 | -1.08 -1.67", "Al1 | -0.69 1.54 -0.68 | -0.24 0.15 0.04 | 0.00 0.01 | 2.54 2.52", "Al2 | -0.49 1.13 2.63 | -0.14 0.05 0.04 | 0.00 0.01 | 2.59 2.59", "Al3 | 1.73 -0.16 1.17 | 0.00 -0.07 -0.03 | 0.00 0.00 | 2.57 2.51", "O2 | 1.01 -1.67 -2.30 | 0.13 0.03 -0.01 | 0.00 0.10 | -1.62 -1.70", "O3 | 1.28 1.46 2.25 | -0.17 -0.11 -0.17 | 0.00 0.00 | -1.72 -1.73", "Al4 | 2.00 0.18 -1.48 | -0.12 -0.12 0.00 | 0.00 0.02 | 2.52 2.53", "Al5 | -0.69 -1.69 1.03 | 0.20 -0.08 0.16 | 0.00 0.00 | 2.54 2.51", "O4 | -1.49 -0.41 2.28 | 0.15 -0.21 0.17 | 0.00 0.00 | -1.73 -1.73", "O5 | -1.50 -0.03 -2.50 | 0.09 -0.01 0.09 | 0.00 0.00 | -1.67 -1.64", "O6 | -2.37 1.19 -0.08 | -0.31 0.33 -0.49 | 0.00 0.00 | -1.73 -1.72", "O7 | -2.31 -1.42 -0.01 | -0.02 0.07 -0.04 | 0.00 0.00 | -1.70 -1.68", "Al6 | -3.02 -0.14 1.27 | 0.25 -0.01 0.06 | 0.00 0.00 | 2.59 2.59"]}, "curves_in_HSE06": {"columns": "x | Q in u½Å | the cell's energy in eV above its own minimum, of Ir_i(-1) | of Ir_i(-2). Brackets mark a point that the curve leaves out, as one charge's electrons are changing their state there or before it, and a dash one that wasn't obtained.", "points": ["-0.42 | -3.76 | 2.665 | (4.358)", "-0.33 | -3.00 | 1.455 | (3.163)", "-0.24 | -2.17 | 0.645 | (2.359)", "-0.15 | -1.40 | 0.232 | (1.940)", "0.00 | 0.00 | 0.000 | (1.655)", "0.10 | 0.90 | 0.064 | (1.622)", "0.20 | 1.81 | 0.218 | (1.578)", "0.30 | 2.71 | 0.419 | 1.461", "0.40 | 3.61 | 0.641 | 1.273", "0.50 | 4.51 | 0.867 | 1.036", "0.60 | 5.42 | 1.093 | 0.769", "0.70 | 6.32 | 1.328 | 0.497", "0.80 | 7.22 | 1.592 | 0.252", "0.90 | 8.12 | 1.915 | 0.071", "1.00 | 9.03 | 2.336 | 0.000", "1.15 | 10.34 | 3.214 | 0.198", "1.25 | 11.25 | 4.085 | 0.635", "1.35 | 12.19 | 5.274 | 1.430", "1.45 | 13.13 | 6.779 | 2.624"]}, "host_crystal": {"primitive_cell_Å": ["-4.7596 0.0000 0.0000", "2.3798 -4.1219 0.0000", "-2.3798 1.3740 4.3321"], "supercell_matrix": [[-2, -3, -1], [0, 2, -1], [3, 0, -1]], "nearest_image_Å": 12.7, "means_over_directions_in_r²SCAN": {"optical_permittivity": 3.1, "static_permittivity": 10.1, "mean_longitudinal_optical_phonon_meV": 108}, "masses_of_one_band_and_valley_in_HSE06": {"electron": {"density_of_states": 0.38, "harmonic_mean": 0.38}, "hole": {"density_of_states": 2.1, "harmonic_mean": 0.9}}}, "notes_on_the_results": {"notes_with_values_in_HSE06_unless_they_name_another_method": ["The search for starts, in HSE06 or r²SCAN, met a state well under its own lowest Ir_i(-2), at this charge or another, in which the host had rearranged further or another defect had formed. That state wasn't taken as a start.", "In HSE06, DD-r²SCAN, HISS and r²SCAN an atom moves by over 0.6 Å, so one straight vibration describes the change only roughly."]}, "run_times": ["HSE06 relaxation and search for lower electronic states in our DFT code, 3 runs (191 atoms): 20 to 26 s each on one H100.", "HSE06 in our DFT code: both charges' relaxations, the points of both curves, and the searches for lower electronic states (191 atoms): 198 s on one H100.", "HSE06 relaxation of the perfect supercell, and band edges in the primitive cell, in our DFT code (190 atoms): 22 s on one H200.", "HSE06 electron–phonon couplings with the band edges in our DFT code (191 atoms): 75 s on one H100.", "DD-r²SCAN in our DFT code: both charges' relaxations, the points of both curves, and the searches for lower electronic states (191 atoms): 290 s on one H100.", "DD-r²SCAN relaxation of the perfect supercell, and band edges in the primitive cell, in our DFT code (190 atoms): 15 s on one H100.", "HISS in our DFT code: both charges' relaxations, the points of both curves, and the searches for lower electronic states (191 atoms): 280 s on one H100.", "HISS relaxation of the perfect supercell, and band edges in the primitive cell, in our DFT code (190 atoms): 28 s on one H200.", "r²SCAN in our DFT code: both charges' relaxations, the points of both curves, and the searches for lower electronic states (191 atoms): 1,027 s on 32 vCPUs (AMD EPYC 9755).", "r²SCAN relaxation of the perfect supercell, and band edges in the primitive cell, in our DFT code (190 atoms): 20 s on 32 vCPUs (Intel Xeon)."]}